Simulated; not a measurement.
{"formula": "Tl3PuBr6", "space_group": "P2_1/c", "property": "relaxed structure and formation energy", "method": {"name": "r²SCAN+U (U = 1 eV on Pu)", "program": "dft", "known_error": "On 18 oxides and halides of Np and Pu in our tests, each left out of the fit of its elements' energies, it missed measured formation enthalpies by 0.04 eV per atom on average, but, partly against estimated enthalpies, it put some halides 0.05 to 0.27 too low."}, "notes": ["A learned potential took the relaxation's first steps, and DFT finished it. No distortion of lower symmetry was looked for, except any that an order of spins or orbitals brings, so the crystal may be unstable against one.", "The values with spin–orbit coupling rest on a further run, with no atom moved and the spins started along c. All the others leave it out.", "The hull is built from a list of measured and predicted phases of these elements, in the same method. Most of those were relaxed by a learned potential and then loosely by DFT, which in a few left the potential's cell as it was.", "The energies of the metals with a U, and of O₂, F₂ and Cl₂, each have a shift that is fitted to measured formation enthalpies.", "The density takes Pu's mass number as 244.", "A label such as Tl1 counts that element's sites, in the structure's order.", "The formation energy is relative to hcp Tl, Pu's fitted energy and solid Br₂.", "Our list of phases has no other structure of this formula, so none was compared.", "The moments on plutonium are the spins alone, without the orbital moment, which opposes the spin and is usually as large or larger. The real moments on plutonium, and their order, may be quite different, or they may vanish. With five 5f electrons plutonium's real moment is about 1 μB at most, and with six it is zero, so a larger spin here doesn't mean a larger real moment.", "Plutonium has no stable isotope, so this crystal is radioactive.", "The formation energy isn't corrected for spin–orbit coupling.", "In our tests on NpO₂ and PuO₂, the gap in r²SCAN+U was 0.9 to 1.4 eV too narrow (against the measured gaps in McCleskey et al., J. Appl. Phys. 113, 013515, 2013).", "With spin–orbit coupling a gap in r²SCAN+U is usually too narrow, so it needn't be nearer the real one than the gap without.", "r²SCAN+U can choose the wrong magnetic order, or give one to a crystal that really has none."], "caution": "Some of these results are doubtful; see the notes after them.", "values": {"formation_energy_eV_per_atom": -1.397, "energy_above_hull_meV_per_atom": 22, "band_gap_eV": 2.0, "gap_is_direct": true, "least_direct_gap_eV": 2.0, "density_g_per_cm3": 5.97, "volume_Å3_per_atom": 37.17, "magnetic_order": "ferromagnetic", "kind_of_order_is_decided_in_this_method": false, "net_moment_μB_per_formula_unit": 5.0, "band_gap_with_spin_orbit_eV": 1.75, "dimensions_of_bonding": 3, "is_polar": false, "nearest_neighbours_Å": {"Pu–Br": 2.88, "Tl–Br": 3.27}, "neighbours": {"Tl1": "6 Br (2 at 3.28, 2 at 3.30 and 2 at 3.32 Å) [TlBr₆ octahedron, angles 79 to 101°]", "Tl2": "7 Br at 3.27 to 3.72 Å [1 more Br at 4.39 Å]", "Pu": "6 Br (4 at 2.88 and 2 at 2.90 Å) [PuBr₆ octahedron]", "Br1": "1 Pu at 2.88 Å and 4 Tl at 3.28 to 3.72 Å", "Br2": "1 Pu at 2.90 Å and 3 Tl (1 at 3.32, 1 at 3.43 and 1 at 3.48 Å)", "Br3": "1 Pu at 2.88 Å and 3 Tl (1 at 3.27, 1 at 3.30 and 1 at 3.36 Å)"}, "lowest_mixture_of_other_formulas": [{"formula": "Tl2PuBr5", "space_group": "Pnma", "share_of_atoms": 0.8, "formation_energy_eV_per_atom": -1.531, "structure_is_from": "Alexandria"}, {"formula": "TlBr", "space_group": "Cmcm", "share_of_atoms": 0.2, "formation_energy_eV_per_atom": -0.975, "structure_is_from": "the Materials Project"}], "energy_above_that_mixture_meV_per_atom": 22}, "structure": {"cell": {"a": 7.689, "b": 8.678, "c": 13.004, "beta": 121.04}, "sites": [["Tl", "2a", 0, 0, 0], ["Tl", "4e", 0.1963, 0.091, 0.7358], ["Pu", "2d", 0.5, 0, 0.5], ["Br", "4e", 0.1393, 0.1637, 0.4511], ["Br", "4e", 0.2658, 0.7168, 0.4192], ["Br", "4e", 0.415, 0.0653, 0.2615]], "relaxed_in": "r²SCAN+U (U = 1 eV on Pu)", "before_relaxation": {"source": "a calculated one from the Alexandria database", "space_group": "P2_1/c", "cell": {"a": 7.817, "b": 8.674, "c": 13.388, "beta": 122.15}, "sites": [["Tl", "2a", 0, 0, 0], ["Tl", "4e", 0.2011, 0.0814, 0.7331], ["Pu", "2d", 0.5, 0, 0.5], ["Br", "4e", 0.1463, 0.1699, 0.4494], ["Br", "4e", 0.2622, 0.7203, 0.4205], ["Br", "4e", 0.4095, 0.067, 0.266]]}}, "notes_on_the_results": {"notes": ["Through its 6 Br, Tl1 shares faces with 2 Tl, edges with 2 Tl, and corners with 4 Tl (Tl–Br–Tl 109 to 122°) and 6 Pu. Through its 7 Br, Tl2 shares a face with 1 Tl, edges with 4 Tl and 3 Pu, and corners with 6 Tl and 1 Pu. Through its 6 Br, Pu shares edges with 6 Tl, and corners with 8 Tl.", "The relaxed crystal is itself among the listed phases, one from Alexandria.", "The magnetic order is undecided, since the lowest states are too close to rank with confidence. The spins lie 7.7 Å or more apart and hardly couple, so they would be paramagnetic at all but the lowest temperatures.", "Occupations of the f shells' natural orbitals, out of 1 for each spin, with U = 1 eV on Pu: Pu, majority 1.00 × 3, 0.99 × 2, 0.08, 0.07 and minority 0.04 × 2, 0.03, 0.01 × 3, 0.00. These 5f orbitals are found without spin–orbit coupling, which would mix them, so the real states are combinations of them.", "The electrons with a U may settle in several states, and this is the lowest that a search found in this cell.", "The band gap is direct, at Γ. Both edges of the gap belong to the majority spin. The conduction bands are as low at the zone-boundary point k = (0.5, 0.5, −0.5), to within 0.01 eV. Here k is in the reciprocal axes of the conventional cell."]}, "run_times": {"relaxation_and_ground_state": ["The learned potential PET-OMat, first guess at the structure, which DFT may not use (20 atoms): 14 s on 4 vCPUs (Intel Xeon).", "r²SCAN+U single point, 6 runs (20 atoms, spin-polarised): from 45 s (8 k-points, light settings) to 4.9 min (12 k-points) on 4 vCPUs (Intel Xeon), summing to 10 min.", "r²SCAN+U single point, 7 runs (spin-polarised, light settings): from 12 s (20 atoms, 18 k-points) to 51 s (40 atoms, 8 k-points) on 16 vCPUs, summing to 3.3 min.", "r²SCAN+U search for the lowest filling of the orbitals, 2 runs (20 atoms, 4 k-points, spin-polarised, light settings): 65 s to 2.2 min each on 4 vCPUs (Intel Xeon).", "r²SCAN+U relaxation, 3 runs (20 atoms, spin-polarised): from 4.4 min to 5.6 min (both of those: 60 k-points, 2 steps) on 16 vCPUs (Intel Xeon), summing to 15 min.", "r²SCAN+U single point with band energies, 4 runs (20 atoms, spin-polarised): from 35 s (12 k-points, bands at 17 k-points) to 2.2 min (60 k-points, bands at 62 k-points) on 16 vCPUs, summing to 4.2 min.", "r²SCAN+U+SOC single point with band energies (20 atoms, 12 k-points, bands at 17 k-points): 3.9 min on 16 vCPUs (AMD EPYC).", "r²SCAN+U+SOC single point with band energies (20 atoms, 12 k-points, with a search for the band edges over many further k-points): 21 min on 32 vCPUs (Intel Xeon).", "Together these used 19 vCPU-hours."]}}